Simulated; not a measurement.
{"series": "Films of Al3Nb (D022) with diffuse faces", "what_changes": "the face and the current's direction", "about": "These values are gathered from the members' own records, and the series may have further members that aren't given here. A pair of members is compared in the methods that have both. The methods disagree on it if two put it in opposite orders, each by more than any stated margin, and it's otherwise too close to tell if one is within that margin. Signs are counted likewise. A percentage is null where the mean size is within the margin. Agreement between methods doesn't show that they're right.", "quantities": [{"quantity": "the resistivity at 10 nm and 295 K, in µΩ cm", "methods_and_checks": ["Plane-wave PAW DFT, on perfect crystals, each at its functional's own 0 K lattice. Each film or square line is a flawless single crystal at 295 K, with the bulk's bands, and with walls that are assumed to scatter every electron diffusely. Grain boundaries, liners, surface states and confinement are left out, so the narrowest widths only show that model's limit. It's solved in the relaxation-time approximation, in which each state takes the transport time of the nearest patch of the Fermi surface in the bulk's full Boltzmann solution for scattering by phonons. A mean is over 192 evenly spread orientations, as for long grains in series. This model passed its lab check on elemental metals' films. With diffuse faces the main method differed from 16 measured rises in resistivity of thin single-crystal films, of 6 elemental metals and nearly all from one laboratory, by 39% on average (12 too low), where our limit for passing is 50%, and gave about half of the one magnet's. It differed from 12 less certain values by a factor of 1.5 on average. An earlier study of this model missed a stricter limit on more films. Lines are unchecked. No compound has a firm check. The indices count a conventional cell whose a, b and c are 3.83, 3.83 and 8.58 Å."], "members": [{"member": "(001), with the current along [100]", "r²SCAN": 49.8, "PBEsol": 43.7, "RPBE": 50.3, "r²SCAN with spin–orbit coupling": 51.5}, {"member": "(001), with the current at right angles to [100]", "r²SCAN": 49.8, "PBEsol": 43.7, "RPBE": 50.3, "r²SCAN with spin–orbit coupling": 51.5}, {"member": "(100), with the current along [010]", "r²SCAN": 72.3, "PBEsol": 67.0, "RPBE": 74.0, "r²SCAN with spin–orbit coupling": 75.9}, {"member": "(100), with the current at right angles to [010]", "r²SCAN": 49.2, "PBEsol": 42.6, "RPBE": 47.4, "r²SCAN with spin–orbit coupling": 56.4}, {"member": "(110), with the current along [1-11]", "r²SCAN": 53.2, "PBEsol": 47.1, "RPBE": 52.4, "r²SCAN with spin–orbit coupling": 58.8}, {"member": "(110), with the current at right angles to [1-11]", "r²SCAN": 62.7, "PBEsol": 56.7, "RPBE": 63.0, "r²SCAN with spin–orbit coupling": 66.8}, {"member": "(101), with the current along [010]", "r²SCAN": 69.6, "PBEsol": 64.9, "RPBE": 71.8, "r²SCAN with spin–orbit coupling": 73.4}, {"member": "(101), with the current at right angles to [010]", "r²SCAN": 60.3, "PBEsol": 55.1, "RPBE": 59.6, "r²SCAN with spin–orbit coupling": 66.8}, {"member": "(111), with the current along [1-10]", "r²SCAN": 68.4, "PBEsol": 62.5, "RPBE": 69.5, "r²SCAN with spin–orbit coupling": 71.7}, {"member": "(111), with the current at right angles to [1-10]", "r²SCAN": 56.6, "PBEsol": 50.5, "RPBE": 54.9, "r²SCAN with spin–orbit coupling": 63.0}], "agreement": {"margin": 0.7, "all methods": {"on_each_member's_sign": {"agree": 10, "disagree": 0}, "on_each_pair's_order": {"agree": 41, "disagree": 2, "too_close_to_tell": 2}}, "PBEsol against r²SCAN": {"on_each_member's_sign": {"agree": 10, "disagree": 0}, "on_each_pair's_order": {"agree": 42, "disagree": 0, "too_close_to_tell": 3}, "mean_difference": -5.81, "mean_absolute_difference_as_percent_of_the_mean_size": 9.8, "mean_absolute_difference_in_changes_between_members_as_percent_of_their_mean_size": 6.0}, "RPBE against r²SCAN": {"on_each_member's_sign": {"agree": 10, "disagree": 0}, "on_each_pair's_order": {"agree": 42, "disagree": 0, "too_close_to_tell": 3}, "mean_difference": 0.13, "mean_absolute_difference_as_percent_of_the_mean_size": 1.9, "mean_absolute_difference_in_changes_between_members_as_percent_of_their_mean_size": 15.5}, "r²SCAN with spin–orbit coupling against r²SCAN": {"on_each_member's_sign": {"agree": 10, "disagree": 0}, "on_each_pair's_order": {"agree": 41, "disagree": 0, "too_close_to_tell": 4}, "mean_difference": 4.39, "mean_absolute_difference_as_percent_of_the_mean_size": 7.4, "mean_absolute_difference_in_changes_between_members_as_percent_of_their_mean_size": 22.2}}}]}